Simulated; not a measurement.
{"formula": "Mg2PdAu8", "space_group": "C2/m", "property": "orbital make-up of the electronic states", "method": {"name": "r²SCAN, with Löwdin's projections of the states", "program": "our DFT code", "known_error": "In our tests on 61 crystals, our DFT code and VASP agreed within 0.05 eV on a centre and 1 point on a share nine times in ten, but another choice of orbitals often changes a share by 10 to 60% of itself, and typically moves a centre by 0.1 eV, or by 0.3 for an early metal's d and 0.7 for a metal's p."}, "notes": ["Our DFT code projects the states on free atoms' orbitals, made orthogonal by Löwdin's method, and our own script averages over energy, so counts and shares are approximate.", "A shell's centre is the mean energy of the middle 80% of its filled states, over all its element's atoms, and its marks are the means around their 10% and 90% points. Its count includes its share of the bonds, so a formally empty shell has one too.", "Energies are from the Fermi level, and states are counted down to −12 eV. A shell may have gaps between its marks, so its centre is a mean and needn't be a level. Weight in a distant band can pull a mark far out, and the centre too.", "Densities of states are of both spins, and are converged to about 5%, except beside narrow peaks and in dips. Those at the Fermi level are averaged over about 0.1 eV, so beside a steep edge they take in its tail.", "These states are calculated without spin–orbit coupling, which would split Au 5d."], "caution": "Some of these results are doubtful; see the notes after them.", "structure": {"cell": {"a": 14.801, "b": 4.054, "c": 6.528, "beta": 106.18}, "sites": [["Mg", "4i", 0.366, 0, 0.8202], ["Pd", "2a", 0, 0, 0], ["Au", "4i", 0.0884, 0, 0.4457], ["Au", "4i", 0.181, 0, 0.9082], ["Au", "4i", 0.2696, 0, 0.3628], ["Au", "4i", 0.4548, 0, 0.259]], "relaxed_in": "r²SCAN", "starting_structure": "a calculated one from the Alexandria database"}, "values": {"filled_shells": {"Pd 4d": {"electrons_per_atom": 9.6, "centre_eV": -2.59, "lower_mark_eV": -5.1, "upper_mark_eV": -1.4}, "Au 5d": {"electrons_per_atom": 9.8, "centre_eV": -4.51, "lower_mark_eV": -6.3, "upper_mark_eV": -2.5}}, "states_at_the_fermi_level_per_eV_per_atom": 0.26, "mean_states_per_eV_per_atom_in_ranges_from_the_fermi_level": {"−1.5 to 0 eV": 0.34, "−0.3 to 0 eV": 0.27, "0 to 0.3 eV": 0.26, "0 to 1.5 eV": 0.25}, "shares_at_the_fermi_level_percent": {"Au 5d": 19, "Pd 4d": 7, "the rest": 74}, "states_at_the_fermi_level_per_eV_per_atom_of_its_element": {"Pd 4d": 0.2, "Au 5d": 0.068}}, "ground_state": {"method": "r²SCAN", "program": "our DFT code", "energy_above_hull_meV_per_atom": 6, "magnetic_order": "none"}, "notes_on_the_results": {"notes": ["Within 1.5 eV of the Fermi level the density of states, per eV and atom and averaged over about 0.1 eV, is highest (0.47) at the lower end of that range. Within 1.5 eV of the Fermi level it is lowest (0.23) at the upper end of that range.", "The rest of the states lies in shells that aren't named, such as most elements' outer s, or in no orbital, as between the atoms. At the Fermi level it is so large that the named shells are a poor description. Most metals' empty p shells aren't projected on, so their neighbours' counts and shares take in part of that weight."]}, "run_times": {"this_property": ["Our DFT code, r²SCAN single point with density of states (11 atoms, 486 k-points, 3,179-point k-mesh for the density of states): 75 s on 16 vCPUs (AMD EPYC)."]}}